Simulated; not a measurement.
{"formula": "Fe2Sn", "space_group": "Pnma", "property": "magnetic moments under pressure", "method": {"name": "r²SCAN, from cells of slightly less and more volume with the shape and atoms relaxed, at 0 K", "program": "dft", "known_error": "In our tests of r²SCAN on three strongly magnetic metals, the net moment's fall with pressure was within 12% of the measured one in two of them, but three times too small in YFe₂, and in 29 crystals whose d ln m/d ln V was 1 or more, another meta-GGA found no magnetic order in half, and typically differed by a factor of two in the rest."}, "notes": ["The values leave out spin–orbit coupling.", "The remaining notes are on the crystal's structure and ground state.", "r²SCAN puts the magnetic metals Cr, Fe and Co too low in energy beside many of their compounds, so one that has been made can seem unstable, most of all where that element is among its competing phases. r²SCAN puts grey tin, the reference for Sn, about 0.1 eV per atom too far below white tin, the metal (against the real difference in Mehl et al., arXiv:2010.07168). So a metal's formation energy can be about 0.1 eV too high for each Sn atom, as our fit to measured intermetallics also finds, with a wide scatter. That changes its energy above the hull only where elemental Sn is a competing phase.", "r²SCAN can give a metal moments that are too large, or that the real one lacks, and can choose the wrong order."], "caution": "The crystal's structure or ground state is in some doubt; see the notes after the results.", "structure": {"cell": {"a": 5.226, "b": 4.271, "c": 8.068}, "sites": [["Fe", "4c", 0.1662, 0.25, 0.2148], ["Fe", "4c", 0.127, 0.25, 0.5271], ["Sn", "4c", 0.1352, 0.25, 0.8714]], "relaxed_in": "r²SCAN", "starting_structure": "a guess, made by putting other elements into a known structure and scaling its cell"}, "values": {"log_moment_slope_with_log_volume": 0.78, "hydrostatic_bulk_modulus_GPa": 104}, "ground_state": {"method": "r²SCAN", "program": "dft", "energy_above_hull_meV_per_atom": 196, "magnetic_order": "ferromagnetic"}, "notes_on_the_results": {"notes": ["With 2% less and more volume (steps of 0.02 in ln V), and the shape and atoms relaxed, in the same magnetic order, the pressure changes by +2.17 and −2.00 GPa, which is a bulk modulus of 104 GPa. Each 1% of volume changes a by 0.39%, b by 0.23% and c by 0.38%.", "The integral of the spin density's size, which is 1.99 μB per atom, changes by −1.63% when squeezed and by +1.50% when stretched, so d ln m/d ln V is 0.78. The net moment changes by −0.103 and +0.095 μB per formula unit.", "The remaining notes are on the crystal's structure and ground state.", "The crystal's relaxation moved far from the starting structure.", "Another structure of this formula, one from the Materials Project in space group Cmcm, lies 21 meV per atom below the crystal."]}, "run_times": {"this_property": ["r²SCAN relaxation in a fixed cell, 6 runs (12 atoms, 500 k-points, spin-polarised): from 28 s (2 steps) to 69 s (5 steps) on 16 vCPUs (AMD EPYC), summing to 4.7 min."]}}